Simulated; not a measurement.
{"formula": "C8H12N2S4", "space_group": "P2_1/c", "property": "effective masses", "method": {"name": "r²SCAN+rVV10 without spin–orbit coupling or phonons, as the bare bands' conductivity masses, averaged over each edge's carriers at 300 K", "program": "The DFT code and BoltzTraP2 26.3.1"}, "notes": ["A carrier's mass is the harmonic mean over directions.", "The distance to the next band is the least at one k-point, among the states within 0.1 eV of the edge.", "Coordinates of k are in the reciprocal axes of the conventional cell.", "The remaining notes are on the crystal's structure and ground state.", "In a crystal of molecules, the gap in r²SCAN+rVV10 was typically 35 to 45% narrower than by G₀W₀ in our tests."], "structure": {"cell": {"a": 5.539, "b": 9.918, "c": 10.036, "beta": 96.53}, "sites": [["C", "4e", -0.0098, 0.2017, 0.3712], ["C", "4e", 0.0184, 0.7233, 0.2813], ["C", "4e", 0.2722, 0.0614, 0.2461], ["C", "4e", 0.4379, 0.5591, 0.5296], ["H", "4e", 0.0088, 0.2045, 0.9279], ["H", "4e", 0.0524, 0.1769, 0.6963], ["H", "4e", 0.167, 0.6458, 0.102], ["H", "4e", 0.206, 0.7192, 0.3279], ["H", "4e", 0.2424, 0.5577, 0.4996], ["H", "4e", 0.5147, 0.6547, 0.501], ["N", "4e", 0.1265, 0.122, 0.159], ["S", "4e", 0.2615, 0.1006, 0.4182], ["S", "4e", 0.4861, 0.5591, 0.7115]], "relaxed_in": "r²SCAN+rVV10", "starting_structure": "a measured one from the Crystallography Open Database"}, "values": {"electron_mass_mₑ": 3.1, "electron_masses_by_direction_mₑ": {"along b": 2.0, "at 6° from [10−1]": 3.1, "at 22° from the normal to the bc plane": 6.0}, "electron_density_of_states_mass_mₑ": 4.6, "effective_density_of_conduction_states_at_300_K_per_cm3": 2.5e+20, "conduction_bottom_at": "near k = (0.41, 0, −0.16)", "distance_to_the_next_conduction_band_eV": 0.0, "hole_mass_mₑ": 6.3, "hole_masses_by_direction_mₑ": {"normal to the bc plane": 2.8, "along c": 15, "along b": 17}, "hole_density_of_states_mass_mₑ": 8.9, "effective_density_of_valence_states_at_300_K_per_cm3": 6.6e+20, "valence_top_at": "zone-boundary point k = (0.5, 0, 0)", "distance_to_the_next_valence_band_eV": 0.0}, "ground_state": {"method": "r²SCAN+rVV10", "program": "dft", "energy_above_hull_meV_per_atom": 189, "magnetic_order": "none"}, "notes_on_the_results": {"notes": ["The remaining notes are on the crystal's structure and ground state.", "Its volume ends 7% smaller than in the measured structure from which it began. The calculation leaves out thermal and zero-point expansion."], "on_the_method": {"known_error": "We have no test on crystals of molecules or on bands as narrow as its electrons' and holes', whose masses depend strongly on the functional, and whose real carriers often hop as small polarons."}}, "run_times": {"this_property": ["r²SCAN+rVV10 single point with band energies, 7 runs (52 atoms, 20 k-points): from 6 s (bands at 5 k-points) to 81 s (bands at 224 k-points) on 16 vCPUs (AMD EPYC), summing to 3.5 min.", "BoltzTraP2, band interpolation and Boltzmann transport (52 atoms, 10 bands, 496 irreducible k-points): 11 s on 4 vCPUs (AMD EPYC).", "Together these used 58 vCPU-minutes."]}}